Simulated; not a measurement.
{"compound": "Cd(S2CNMe2)2", "formula": "C6H12CdN2S4", "g_per_mol": 352.8, "ligands_with_charges_guessed_from_their_bond_lengths": {"S2CNMe2": "CN(C)C(=S)[S-]"}, "crystal": "The start is a measured structure (at 296 K, Bing et al., 2010, doi:10.1107/S1600536810043977; COD 2227642). As it's used here, it's in Pccn and is made of endless chains, with 4 C6H12CdN2S4 in a primitive cell.", "method": "Plane-wave PAW DFT in VASP 6.6.1, at 520 eV, without spin–orbit coupling. rev-vdW-DF2 relaxed the crystal, with its cell and in its starting symmetry unless a mode at Γ proved clearly unstable, and the free molecule. r²SCAN-D4, r²SCAN+rVV10 and, in all but the dearest crystals, PBE0-D4 are single points on those structures. The compound is taken to stay this crystal and to evaporate whole: melting, other crystal forms, the loss of a ligand and decomposition weren't calculated, so a value doesn't show that it can be sublimed. Each molecule is in a cube that keeps it over 9 Å from its images, with a dipole correction. The crystal's k-mesh is 2×2×1 for its energies, in a primitive cell of 8.0×9.8×14.6 Å. PBE0's exact exchange is cut off at 7 Å in both phases. No other size of molecule was tried in the vapour. Every method shares rev-vdW-DF2's harmonic vibrations. The crystal has no thermal expansion or disorder, which overstates the entropy of sublimation and the pressure. The gas is ideal, with one conformer and any mirror image. Above its melting point the real pressure is the liquid's, which is lower. The vibrations come from finite differences, of 0.007 Å in the gas and 0.007 Å in the crystal, in a cell of 200 atoms at one k-point, with Phonopy and no dipole–dipole correction. Imaginary modes count as real, and none as under 8 cm⁻¹. By our own approximation, each group that can turn has a weak further spring, so that its entropy tends to a free rotor's and doesn't grow without limit.", "known_errors": ["In a check against measurements, rev-vdW-DF2 met our marks for enthalpies and temperatures, but missed our mark for changes between like compounds. They're mostly halides, carbonyls, cyclopentadienyls and β-diketonates, with no amide or alkoxide. Some vibrations, single points and gases' shapes were redone after its first scores.", "On 69 measured crystals the enthalpy's mean error was 13% in rev-vdW-DF2, 13% in r²SCAN-D4, 19% in r²SCAN+rVV10 and 11% in PBE0-D4, with biases of +8%, +3%, +17% and +3%. Part of that is the measurements', as two of one compound differ by 13% on average, in the 39 that have several. In rev-vdW-DF2 the change between 92 like pairs was off by 14 kJ/mol (81% of its mean size), with the right sign in 40 of the 53 changes of 10 kJ/mol or more.", "On 29, the kelvins at which a measured pressure is reached were off by 8%, 12%, 8% and 12%, in that order of methods, and the pressures by a mean 1.0, 1.6, 1.0 and 1.7 powers of ten. For the 16 metal-organics, hypothetical packings included, log10 of the calculated pressure over the measured one averaged +1.2, +1.9, +0.1 and +2.4, and 9 M(acac)3's entropies of sublimation were 12 to 20% too high, which r²SCAN+rVV10's high enthalpies offset.", "Hypothetical packings were off by 24% in 25 enthalpies and 15% in 6 temperatures, in rev-vdW-DF2. The worst temperature, ZrBr4's, was off by -44%.", "A second DFT program, our DFT code, repeated 44 early crystals' static energies on the same structures. It differed by a mean 1.5% in r²SCAN+rVV10, but was always lower in rev-vdW-DF2: by 4 to 7% for compounds with carbon, and by up to 18% for halides.", "In small crystals, 680 eV (six tested) or finer grids (five) moved the static energies by 0.6% at most. Another 3 Å on the least vacuum and the mesh's least repeat (eleven) moved them by up to 0.3%, or 2% in SbI3. A larger cell for the vibrations moved six crystals' entropies by up to 1.6%, and their lowest optical modes by up to 7%, but in 39 whose first cell had forces of over 0.04 eV/Å it moved the entropy by up to 6%, and in 17 of those a low mode by 10 to 58%. ", "For a random 30 early molecules of over 35 atoms, a longer search of the gas's shapes, from another seed, gained at most 0.6 kJ/mol (0.3% of the static energy). "], "spin": {"net_unpaired_electrons": "0", "about": "No other spin of the crystal's own molecule was calculated."}, "sublimation": [{"change": "Cd(S2CNMe2)2, crystal → Cd(S2CNMe2)2, gas", "static_energy_kJ_per_mol": {"rev-vdW-DF2": 178.5, "r²SCAN-D4": 172.5, "r²SCAN+rVV10": 188.7, "PBE0-D4": 177.1, "range": "16.2 kJ/mol, 9% of their mean size"}, "enthalpy_at_298_K_kJ_per_mol": {"rev-vdW-DF2": 172.7, "r²SCAN-D4": 166.7, "r²SCAN+rVV10": 182.9, "PBE0-D4": 171.3, "range": "16.2 kJ/mol, 9% of their mean size"}, "entropy_at_298_K_and_1_bar_J_per_mol_K": 251, "zero_point_change_kJ_per_mol": -4.2}, {"change": "2 Cd(S2CNMe2)2, crystal → Cd2C12H24N4S8 (the dimer), gas", "static_energy_kJ_per_mol": {"rev-vdW-DF2": 276.9, "r²SCAN-D4": 259.5, "r²SCAN+rVV10": 288.6, "PBE0-D4": 264.9, "range": "29.1 kJ/mol, 11% of their mean size"}, "enthalpy_at_298_K_kJ_per_mol": {"rev-vdW-DF2": 272.1, "r²SCAN-D4": 254.7, "r²SCAN+rVV10": 283.8, "PBE0-D4": 260.0, "range": "29.1 kJ/mol, 11% of their mean size"}, "entropy_at_298_K_and_1_bar_J_per_mol_K": 330, "zero_point_change_kJ_per_mol": -5.0}], "vapour_pressure_over_the_crystal": {"°C": [25, 250, 300, 350], "log10_Pa": {"r²SCAN-D4": [-11.1, 1.3, 2.7, 3.9], "r²SCAN+rVV10": [-14.0, -0.3, 1.2, 2.5], "PBE0-D4": [-11.9, 0.8, 2.3, 3.5]}, "K_at_which_it_is_133_Pa_(1_Torr)": {"rev-vdW-DF2": 573, "r²SCAN-D4": 552, "r²SCAN+rVV10": 608, "PBE0-D4": 568, "range": "56 K, 10% of their mean size"}, "share_of_the_molecules_there": {"Cd(S2CNMe2)2": {"rev-vdW-DF2": 1.0, "r²SCAN-D4": 1.0, "r²SCAN+rVV10": 1.0, "PBE0-D4": 1.0}, "Cd2C12H24N4S8 (the dimer)": {"rev-vdW-DF2": 1.2e-05, "r²SCAN-D4": 6.4e-05, "r²SCAN+rVV10": 2.9e-05, "PBE0-D4": 9.4e-05}}}, "parts_of_the_first_static_energy_kJ_per_mol": {"the_D4_term_of_r²SCAN-D4": 76.2, "the_D4_term_of_PBE0-D4": 146.8}, "in_rev-vdW-DF2": {"crystal": {"density_g_per_cm3": 2.051, "lowest_optical_modes_at_Γ_cm-1": "25 27 33 34 37 42 46 47 49 51 56 56", "space_group": "Pccn", "hall_symbol": "-P 2ab 2ac", "cell_Å_and_degrees": [9.789, 14.625, 7.982, 90.0, 90.0, 90.0], "fractional_sites": "Cd 0.2500 0.2500 0.6937; S 0.9897 0.2832 0.6334; S 0.2094 0.3772 0.4381; N 0.9428 0.3983 0.3788; C 0.0364 0.3563 0.4747; C 0.7962 0.3803 0.3919; C 0.9806 0.4607 0.2427; H 0.7760 0.3303 0.4909; H 0.7581 0.3528 0.2722; H 0.7429 0.4449 0.4200; H 0.0675 0.5034 0.2805; H 0.8921 0.5044 0.2154; H 0.0087 0.4215 0.1294"}, "gas": {"Cd(S2CNMe2)2": {"search": "The learned potential OrbMol-v2 relaxed 32 shaken starts, with its groups turned and its ligands swung about the metal. DFT relaxed the shape that it has in the crystal's start, and the potential's lowest. The first ended lower, by 0.5 kJ/mol. A longer search with the potential, from another seed, then proposed a form. DFT relaxed that, which gained under 0.3 kJ/mol, if anything.", "net_unpaired_electrons": 0, "ligand_atoms_at_bonding_distance": "Cd has 4 S", "dipole_D": 0.19, "symmetry_within_0.3_Å_with_its_nearly_free_rotors_taken_as_round": {"symmetry_number": 4}, "lowest_modes_cm-1": "6 6 20 20 33 43 44 72 72 121 122 133", "structure_Å": "Cd -0.005 -0.016 0.013; S 1.572 -2.027 -0.152; S 0.219 -0.661 -2.459; S -2.070 0.407 1.466; S 0.273 2.261 1.161; N 1.820 -2.757 -2.721; N -1.816 2.770 2.711; C 1.258 -1.897 -1.847; C -1.262 1.885 1.857; C 2.729 -3.824 -2.317; C 1.580 -2.623 -4.158; C -3.116 2.563 3.339; C -1.146 4.034 3.013; H 2.759 -3.888 -1.225; H 3.745 -3.623 -2.696; H 2.379 -4.783 -2.730; H 0.505 -2.688 -4.379; H 2.110 -3.432 -4.675; H 1.946 -1.652 -4.526; H -3.477 1.554 3.119; H -3.844 3.299 2.958; H -3.023 2.689 4.429; H -1.755 4.585 3.739; H -0.147 3.852 3.434; H -1.027 4.640 2.102"}, "Cd2C12H24N4S8 (the dimer)": {"search": "The learned potential OrbMol-v2 relaxed 40 shaken starts, with its groups turned and its ligands swung about the metal. DFT relaxed the shape that it has in the crystal's start, and the potential's lowest. The second ended lower, by 36.5 kJ/mol.", "net_unpaired_electrons": 0, "ligand_atoms_at_bonding_distance": "Cd has 5 S (×2)", "dipole_D": 0.1, "symmetry_within_0.3_Å": {"symmetry_number": 1}, "lowest_modes_cm-1": "9 14 18 20 21 24 29 35 39 45 49 55", "structure_Å": "Cd 1.394 -1.251 0.304; Cd -1.421 1.250 -0.299; S 2.028 -1.247 2.833; S 1.941 -0.573 -2.126; S -1.992 1.225 -2.845; S -2.509 3.539 -1.010; S -1.232 -1.515 0.146; S -1.951 0.599 2.146; S 2.475 -3.558 0.976; S 1.204 1.523 -0.112; N -2.942 3.597 -3.636; N -1.502 -1.926 2.794; N 2.999 -3.626 3.583; N 1.516 1.961 -2.752; C -2.516 2.850 -2.587; C -1.554 -1.031 1.794; C 2.539 -2.874 2.553; C 1.548 1.056 -1.760; C -3.111 3.023 -4.967; C -3.511 4.927 -3.426; C -1.136 -3.328 2.615; C -1.714 -1.497 4.177; C 3.220 -3.063 4.911; C 3.552 -4.958 3.345; C 1.147 3.361 -2.564; C 1.751 1.548 -4.135; H -4.117 2.581 -5.085; H -2.368 2.234 -5.126; H -2.980 3.814 -5.718; H -3.539 5.454 -4.387; H -2.897 5.489 -2.711; H -4.535 4.862 -3.018; H -0.192 -3.531 3.147; H -1.000 -3.544 1.551; H -1.931 -3.969 3.027; H -1.681 -2.382 4.824; H -0.925 -0.790 4.479; H -2.689 -0.999 4.280; H 4.250 -2.676 5.010; H 2.522 -2.236 5.082; H 3.061 -3.847 5.664; H 3.640 -5.479 4.307; H 4.548 -4.897 2.874; H 2.894 -5.525 2.675; H 0.215 3.572 -3.114; H 0.988 3.565 -1.501; H 1.951 4.007 -2.951; H 1.740 2.441 -4.771; H 2.723 1.041 -4.225; H 0.962 0.852 -4.462"}}}, "doubts": ["Some of these results are doubtful; see the notes after them."], "notes_on_the_results": {"doubts": ["Free Cd(S2CNMe2)2 has 2 modes under 15 cm⁻¹ in size. Unless it's only a group's turning, such a mode swings too far in the harmonic model, and each may overstate the pressure two to four times."]}, "run_times": ["rev-vdW-DF2 relaxation of a crystal and its cell in VASP (100 atoms): 518 s on 16 vCPUs (Intel Xeon).", "rev-vdW-DF2 force constants of a crystal by finite differences in VASP, 3 runs (200 atoms): 2,819 to 6,599 s each on 16 vCPUs (AMD EPYC, Intel Xeon).", "phonons and free energies from the force constants, in Phonopy (100 atoms): 3 s on 4 vCPUs (AMD EPYC).", "single points on a crystal, up to r²SCAN+rVV10, in VASP (100 atoms): 258 s on 16 vCPUs (AMD EPYC).", "single points on a crystal, up to PBE0, in VASP (100 atoms): 971 s on 16 vCPUs (Intel Xeon).", "a search of a molecule's shapes, with the learned potential OrbMol-v2, 6 runs (25 to 50 atoms): 49 to 277 s each on 8 vCPUs (AMD EPYC, Intel Xeon).", "rev-vdW-DF2 relaxation of a molecule in VASP, 5 runs (25 to 50 atoms): 272 to 2,851 s each on 16 vCPUs (AMD EPYC, Intel Xeon).", "rev-vdW-DF2 force constants of a molecule by finite differences in VASP, 10 runs (25 to 50 atoms): 1,517 to 6,802 s each on 16 vCPUs (AMD EPYC, Intel Xeon).", "single points on a molecule, up to r²SCAN+rVV10, in VASP, 2 runs (25 to 50 atoms): 283 to 868 s each on 16 vCPUs (AMD EPYC).", "single points on a molecule, up to PBE0, in VASP, 2 runs (25 to 50 atoms): 168 to 2,031 s each on 16 vCPUs (AMD EPYC)."]}